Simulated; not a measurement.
{"formula": "CrMoF5", "space_group": "P2_1/c", "property": "magnetic ground state among collinear orders", "method": {"name": "r²SCAN+U (U = 1 eV on Cr and 2.7 eV on Mo)", "program": "dft", "known_error": "On oxides and halides with a U in our tests, it told rightly whether a magnet has a net moment or is an antiferromagnet in 158 of 184, missed measured ordered moments by 0.3 μB on average, and gave an order to 10 of 11 that really have none. Its competing phases and elements may have used any of our builds. Put on one zero, their energies agreed within 0.13 meV per atom in nine of ten, but about one magnetic run in fifty ended in another state."}, "notes": ["The moments are spins alone, and a site's is that within a sphere whose radius is about 0.4 of its atom's shortest bond. That holds only a third to three quarters of a 4d or 5d ion's spin.", "A label such as F3 counts that element's sites, in the structure's order.", "The gap in r²SCAN+U may be too narrow, but a U on Mo or W can also open a gap in a crystal that is really a metal."], "caution": "Some of these results are doubtful; see the notes after them.", "values": {"magnetic_order": "antiferromagnetic", "kind_of_order_is_decided_in_this_method": true, "net_moment_μB_per_formula_unit": 0.0, "site_moments_μB": {"Cr": [3.06, -3.06], "Mo": [1.68, -1.68], "F3": [0.04, -0.04], "F5": [0.04, -0.04]}, "list_of_orders": [{"order": "spins opposed in none of the Mo–Mo pairs at 3.36 Å, none of the Cr–Mo pairs at 3.39 Å, all at 3.78 Å, none at 3.80 Å, all at 4.01 Å and none at 4.10 Å", "energy_meV_per_magnetic_atom": -13.2}, {"order": "the ground state's order (spins opposed in all of the Mo–Mo pairs at 3.36 Å, none of the Cr–Mo pairs at 3.39 Å, none at 3.78 Å, all at 3.80 Å, all at 4.01 Å and all at 4.10 Å)", "energy_meV_per_magnetic_atom": -12.8}, {"order": "spins opposed in none of the Mo–Mo pairs at 3.36 Å, none of the Cr–Mo pairs at 3.39 Å, none at 3.78 Å, all at 3.80 Å, all at 4.01 Å and none at 4.10 Å", "energy_meV_per_magnetic_atom": -11.6}, {"order": "Cr opposed to Mo (spins opposed in none of the Mo–Mo pairs at 3.36 Å, all of the Cr–Mo pairs at 3.39 Å, all at 3.78 Å, all at 3.80 Å, all at 4.01 Å and all at 4.10 Å)", "energy_meV_per_magnetic_atom": -10.7}, {"order": "parallel spins", "energy_meV_per_magnetic_atom": 0}]}, "structure": {"cell": {"a": 5.214, "b": 9.804, "c": 8.395, "beta": 106.19}, "sites": [["Cr", "4e", 0.1007, 0.2262, 0.3751], ["Mo", "4e", 0.4827, 0.0153, 0.8003], ["F", "4e", 0.1473, 0.6001, 0.2678], ["F", "4e", 0.1872, 0.6398, 0.6427], ["F", "4e", 0.2541, 0.1566, 0.6516], ["F", "4e", 0.353, 0.1178, 0.9892], ["F", "4e", 0.4001, 0.1011, 0.3684]], "relaxed_in": "r²SCAN+U (U = 1 eV on Cr and 2.7 eV on Mo)", "starting_structure": "a calculated one from the Alexandria database"}, "ground_state": {"method": "r²SCAN+U", "program": "dft", "energy_above_hull_meV_per_atom": 138}, "notes_on_the_results": {"notes": ["By their coarse meshes of k-points, the list's energies can be several meV off.", "The lowest calculated mixture of competing phases rests on the fitted energy of Mo, with which that metal's compounds are usually off by 0.1 eV for each of its atoms, and seldom by over 0.3. Alloys and other metal-rich compounds of Mo are left out in r²SCAN+U, and one of them might lower the mixture.", "Spins are opposed in all of the Mo–Mo pairs at 3.32 Å and in none of the Cr–Mo pairs at 3.39 Å. The pairs that F bridges at over 140° are Cr–F–Mo at 3.81 to 4.13 Å (143 to 170°), all opposed.", "This is the lowest state found from 53 collinear starts. The list's distances and energies, per Cr or Mo atom, are from rougher runs with fewer k-points, on the structure relaxed from parallel spins. With the two compared states relaxed and with the full k-points, this state lies 14.4 meV per Cr or Mo atom below parallel spins. The order that is lowest in the list has no final run to set against this one, so the pattern of the opposed spins is in doubt. The list leaves out further states, from −11.0 up.", "The electrons with a U may settle in several states, and this is the lowest that a search found in this cell.", "A U works against bonds between atoms of Mo or W, and favours moments in their place. In our tests the U stretched the Mo–Mo pairs of four halides 0.6 to 0.7 Å beyond their measured lengths, which r²SCAN alone missed by 0.2 to 0.3. It stretched two other crystals' by 0.2, and left several as they were. In this crystal, atoms of Mo or W have moments, and their polyhedra share edges or faces. Not all such neighbours really bond. But if these do, their moments, their couplings and the gap may be false, and a form with shorter bonds may be more stable."]}}